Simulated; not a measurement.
{"formula": "YMgAuGa", "space_group": "F-43m", "property": "optical response and colour of a metal", "method": {"name": "r²SCAN", "program": "dft", "known_error": "In our tests on 21 metals, its reflectance near 633 nm missed the measured one by 4 percentage points in the median, but by 19 to 28 in copper, TiN and AuAl₂, and in an earlier test by 38 in VN."}, "notes": ["The spectrum is that of independent particles, without local fields or spin–orbit coupling. The free electrons' damping isn't calculated, but taken as 0.1 eV. The transitions between bands are smeared by 0.1 eV, and their lifetimes, which would smooth peaks and dips, are left out.", "A reflectance is a flat surface's at normal incidence, and the colour is that of its mirror reflection in daylight. They and ε are means over polarisations. The film is free-standing and has that mean ε, and the sunlight is AM1.5G. The sphere is far smaller than the wavelength, and a value for a range is a mean over photon energy. The dip is the lowest clear local minimum from 390 to 750 nm, and its place is only rough.", "r²SCAN puts the filled d bands of Au too high, so any transitions from them begin too low, in a true metal by some tenths of an eV.", "The lowest plasmon is taken as the first energy at which ε₁ rises through zero with an ε₂ under 2, or under 5 if that zero is sharp. The strongest peak of energy loss can lie far higher. Over 8 eV ε₁ often grazes zero, so the plasmon can be many eV wide, and another zero could have counted. Its energy hasn't been tested against measurement."], "structure": {"cell": {"a": 6.879}, "sites": [["Y", "4a", 0, 0, 0], ["Mg", "4b", 0.5, 0.5, 0.5], ["Au", "4c", 0.25, 0.25, 0.25], ["Ga", "4d", 0.75, 0.75, 0.75]], "relaxed_in": "r²SCAN", "starting_structure": "a calculated one from the Alexandria database"}, "values": {"unscreened_plasma_energy_of_free_electrons_eV": 5.93, "lowest_plasmon_eV": 12.76, "interband_onset_eV": null, "reflectance_percent": {"450 nm": 59, "550 nm": 61, "633 nm": 56, "650 nm": 55}, "permittivity_at_633_nm": {"ε1": -1.0, "ε2": 23}, "dip_in_reflectance": {"wavelength_nm": 670, "reflectance_percent": 55}, "interband_ε2": {"0.5 eV": 19, "0.75 eV": 27, "1 eV": 29, "1.25 eV": 27, "1.5 eV": 22, "2 eV": 23, "3 eV": 11, "5 eV": 4.6}, "plasmonic_quality_−ε1/ε2_at_633_nm": 0.04, "colour_CIELAB": {"L*": 82, "a*": -4, "b*": 1, "C*": 4}, "sunlight_absorbed_by_an_opaque_piece_percent": 36, "daylight_through_a_10_nm_film_percent": 20, "absorption_of_a_small_sphere_in_water_um2_per_um3": {"400 to 700 nm": 16, "700 to 1350 nm": 5.6}, "mean_interband_ε2_from_800_to_2500_nm": 26}, "ground_state": {"method": "r²SCAN", "program": "dft", "energy_above_hull_meV_per_atom": 71, "magnetic_order": "none"}, "notes_on_the_results": {"notes": ["With the transitions between bands, the lowest plasmon lies at 12.76 eV, where the mean ε₁ rises through zero and ε₂, with the free electrons' part, is 0.47.", "Up to 8 eV, the mean ε₂ of the transitions between bands has local peaks of 29 at 1.0 eV, 23 at 2.1 eV and 6.0 at 7.0 eV. It is already over 1 at 0.3 eV, the lowest energy that is looked at, so no onset is given. A clear window, in which it stays under 1 just above the plasmon, is looked for only where the plasmon lies under 5 eV.", "The absorption of a small sphere of it in water has no strong, clear peak between 0.5 and 5 eV, but rises to 97 μm² per μm³ by 5 eV. The sphere's plasmon needs ε₁ near −3.5 and a small ε₂."]}, "run_times": {"this_property": ["r²SCAN single point with independent-particle optics (4 atoms, 9×9×9 k-mesh, 56 bands, k·p interpolation between the k-points): 20 s on 4 vCPUs (Intel Xeon)."]}}